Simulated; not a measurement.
{"formula": "Co3Al2Si3O12", "space_group": "Ia-3d", "property": "the elastic constants, and the bulk, shear and Young's moduli", "method": {"name": "small strains, starting from the crystal as relaxed in r²SCAN+D3", "program": "our DFT code", "run_in": "r²SCAN+D3", "as_run": ["Our DFT code strained the relaxed crystal, in r²SCAN+D3."], "in_general": "The cell is strained slightly along each independent direction, its atoms are relaxed, and the elastic constants are read from the stresses, in the ground state's own method and magnetic order. The moduli are Hill's means for a dense polycrystal at 0 K. They say how a perfect crystal gives at first, and nothing of when it yields or breaks. Our DFT code, VASP or ABINIT gives the forces and stresses, and our own scripts fit the constants to them. Outside our DFT code they also relax the atoms, and they correct VASP's stress for its cutoff."}, "notes": ["Our DFT code strained the relaxed crystal, in r²SCAN+D3."], "caution": "Some of these results are doubtful; see the notes after them.", "structure": {"cell": {"a": 11.401}, "sites": [["Co", "24c", 0.125, 0, 0.25], ["Al", "16a", 0, 0, 0], ["Si", "24d", 0.375, 0, 0.25], ["O", "96h", 0.0338, 0.0523, 0.6528]], "relaxed_in": "r²SCAN+D3", "starting_structure": "a measured one from the Crystallography Open Database"}, "values": {"bulk_modulus_in_GPa": 193, "shear_modulus_in_GPa": 97, "Young's_modulus_in_GPa": 250}, "notes_on_the_results": {"notes": ["Elastic constants in GPa (atoms relaxed under strains of about 1%): C₁₁ = 327, C₁₂ = 125, C₄₄ = 95.5.", "A polycrystal, by Hill's mean: bulk modulus 193 GPa, shear modulus 97.5 GPa, Young's modulus 250 GPa, Poisson's ratio 0.28."], "on_the_method": {"caveats": ["D3's coefficients change steeply with this crystal's size, which may have given it a false cell, energy, modulus or magnetic order."]}}, "run_times": {"this_calculation": ["Our DFT code, r²SCAN+D3 relaxation in a fixed cell for the elastic constants, 3 runs (80 atoms, 3×3×3 k-mesh, spin-polarised): from 25 s (1 step) to 3.2 min (6 steps) on 16 vCPUs, summing to 6.0 min."]}}